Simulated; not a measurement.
{"formula": "Ba2Sb2O7", "space_group": "Imma", "property": "surface energy and band edges", "of": {"face": "(1 0 0)", "terminations": ["2 O, with BaSb at 0.41 Å beneath it as cut", "BaSbO3, with 2 O at 1.51 Å beneath it as cut"]}, "method": {"name": "r²SCAN on a slab", "program": "dft"}, "notes": ["The cut breaks 9.4 Ba–O (2.60 to 2.73 Å) and 7.1 Sb–O (2.07 Å) bonds per nm², for the two new faces together.", "The slab's two sides differ, so its energy and stress are their means, and any pair of numbers is in the order of the terminations.", "The slab is bare and stoichiometric. A learned potential (PET-OMat) chose its cut.", "The values leave out spin–orbit coupling.", "The remaining notes are on the crystal's structure and ground state.", "The gap in r²SCAN is typically 20 to 30% too narrow, by our tests."], "caution": "Some of these results are doubtful; see the notes after them.", "values": {"mean_surface_energy_J_per_m2": null, "ionisation_energy_eV": null, "electron_affinity_eV": null}, "structure": {"cell": {"a": 7.689, "b": 10.618, "c": 7.989}, "sites": [["Ba", "4a", 0, 0, 0], ["Ba", "4c", 0.25, 0.25, 0.25], ["Sb", "4b", 0, 0, 0.5], ["Sb", "4d", 0.25, 0.25, 0.75], ["O", "4e", 0, 0.25, 0.8453], ["O", "8h", 0, 0.0881, 0.2927], ["O", "16j", 0.1964, 0.1197, 0.5763]], "relaxed_in": "r²SCAN", "starting_structure": "a calculated one from the Materials Project", "slab": {"atoms": 110, "thickness_A": 19.2, "surface_cell": {"a": 7.99, "b": 10.62, "gamma": 90.0}}}, "ground_state": {"method": "r²SCAN", "program": "dft", "energy_above_hull_meV_per_atom": 19, "magnetic_order": "none"}, "notes_on_the_results": {"notes": ["As cut, the slab has an electric field inside, from a polar cut or from charge that passes between its sides, and it wasn't relaxed. Another termination of this face needn't have one. Such a field tilts a slab's levels, and makes its energy depend on its thickness. So its figures are unreliable, and none is given as a value."], "on_the_method": {"known_error": "None applies, since it gives no value."}}, "run_times": {"this_property": ["The learned potential PET-OMat, first guess at the structure, which DFT may not use (22 atoms): 9 s on 4 vCPUs (AMD EPYC).", "The learned potential PET-OMat, screening and relaxations of candidate slabs, 4 runs (at most 128 atoms): from 76 s (1 face) to 9.9 min (13 faces) on 16 vCPUs, summing to 16 min.", "r²SCAN single point, 24 runs: from 13 s (44 atoms, 24 k-points) to 8.7 min (132 atoms, 32 k-points, cell with vacuum) on 16 vCPUs (AMD EPYC), summing to 45 min.", "r²SCAN single point, 4 runs (22 atoms): from 15 s (45 k-points) to 55 s (112 k-points) on 4 vCPUs, summing to 2.2 min.", "r²SCAN relaxation in a fixed cell, 8 runs (cell with vacuum): from 39 s (44 atoms, 9 k-points, 6 steps) to 2.6 min (132 atoms, 6 k-points, 7 steps) on 16 vCPUs, summing to 12 min.", "r²SCAN single point with band energies, 2 runs (cell with vacuum): 3.3 min (66 atoms, 64 k-points, bands at 13 k-points) and 5.0 min (132 atoms, 6 k-points, bands at 17 k-points) on 16 vCPUs (AMD EPYC).", "r²SCAN single point with band energies (22 atoms, 3×3×3 k-mesh, bands at 1 k-point): 21 s on 4 vCPUs (Intel Xeon).", "HSE06 single point with band energies (22 atoms, 3×3×3 k-mesh, bands at 2 k-points): 25 s on 16 vCPUs (AMD EPYC).", "HSE06 single point, 3 runs (cell with vacuum): from 99 s (88 atoms, 2 k-points) to 3.4 min (66 atoms, 6 k-points) on 16 vCPUs (AMD EPYC), summing to 7.2 min.", "Together these used 24 vCPU-hours.", "These runs were for 5 cuts of its faces together."]}}